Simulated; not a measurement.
{"material": "rutile TiO₂ with 3 P for Ti and 1 Li for Ti in 16 formula units, in the lowest arrangement found, stress-free", "wanted": "its permittivity, soft modes and gap, as a capacitor's dielectric", "series": ["rutile TiO₂ with 3 M for Ti and 1 Li for Ti in 16 formula units, in the lowest arrangement found, stress-free: M changes"], "method": "Plane-wave PAW DFT in VASP 6.6.1 (a patched build, r10), at 0 K and without spin, in a neutral periodic cell, Ti₁₂P₃LiO₃₂. It has a cutoff of 600 eV, mostly the GW potentials, a correction for Pulay stress, and 8 k-points, moved a quarter of a step off Γ. The learned potential PET-MAD relaxed all 90 distinct arrangements of the added and missing atoms. It then searched for distortions from 222 shaken starts, and PBEsol relaxed its lowest 4 minima and went on from the lowest. The arrangements had two searches, of which the second and longer favoured symmetric ones, and replaced the first only if PBEsol put it 3 meV per formula unit lower. As the cell repeats, its added Li and P atoms form endless sheets of sites under 4.7 Å apart. Each functional relaxed the atoms and the lattice itself, and went on downhill wherever a vibration at Γ was unstable, alone or with a strain, whose stiffness was taken from the learned potential. So only distortions with this cell's period were tried. Force constants are by central differences: along all 141 directions in PBEsol, and along the soft and polar ones (33 in r²SCAN+rVV10 and 38 in the LDA) in the others, with PBEsol's between the rest. Optical permittivities and Born charges are by perturbation theory, which VASP doesn't have for meta-GGAs. So each permittivity that is labelled r²SCAN+rVV10 has that functional's structure and forces, but PBEsol's optical part and Born charges on that structure. For fields of 1 MV/cm, the atoms are relaxed at fixed strain under the field's forces on their zero-field Born charges, with the symmetry that the field leaves. Gaps are on a finer mesh through Γ. A hybrid's is for the r²SCAN+rVV10 structure, as PBEsol's gap there plus the hybrid's change from it on a coarse mesh. The dielectric-dependent hybrid is PBE0 with its share of exact exchange set to 1 over PBEsol's mean optical permittivity there.", "definitions": "Permittivities are relative and at fixed strain, for one domain with classical ions at 0 K, and have no part from moving walls, hopping defects or carriers. a, b and c are the conventional axes of the ideal rutile structure, as this cell deforms them. Where it shears them, values along a, b and c are along the three perpendicular directions that lie nearest to them. A mean is a third of the trace. A numerical range is for every force constant being 0.1 eV/Å² stiffer or softer, and a permittivity is given as over a value where a direction that carries a dipole is too flat to resolve. The permittivity between two fields is the change in electric displacement over the change in field, each applied to the relaxed cell. An axis's soft mode is the lowest transverse vibration that gives at least a tenth of the ions' permittivity along it, or else the one that gives most. Where several give about a tenth, a slight change in the forces can change which that is. A negative frequency is an imaginary one. A polar distortion is one that allows a polarisation which the ions on their ideal sites wouldn't, and may be only a dopant's off-centring. Shifts are from the nearest ideal sites, less the anions' mean shift. Their polarisation has no part from the electrons, and includes that of the atoms that move around a dopant or vacancy, which isn't ferroelectricity. Space groups hold within 0.012 Å, and coordinations are Hoppe's effective ones. A cell's framework is the bonds of the cations on Ti's sites, up to 1.3 times each one's mean length. The cell counts as its phase while it keeps most of the ideal framework's bonds, gains few others, and keeps roughly its shape, so it may be tilted, distorted, or rebuilt around a dopant.", "known_errors": ["Against measurements, where the first method is judged by marks that were set beforehand. In these checks alone, a cell with any polar distortion counts as having a 1/ε of 0, since none of the measured crystals is ferroelectric.", "1/ε of rutile, anatase, SnO₂ and GeO₂ at room temperature, in r²SCAN+rVV10, PBEsol and the LDA: 7 values are off by a mean 27%, 31% and 21%, or with signs −23%, −31% and −19% (mark 20%). That misses.", "1/ε of rutile, titanates and BaZrO₃ under 50 K, in r²SCAN+rVV10, PBEsol and the LDA: 6 values are off by a mean 32%, 49% and 31%, or with signs −27%, −49% and −2.7% (mark 20%). That misses.", "1/ε between undoped oxides or their axes, in r²SCAN+rVV10, PBEsol and the LDA: 20 changes are off by 23%, 24% and 26% of their mean size (mark 50%); the sign is right in 20, 20 and 20 of 20 (mark 80%). That passes. Scored again afterwards, with each polar cell's own permittivity: 20 changes are off by 24%, 26% and 26% of their mean size; the sign is right in 20, 19 and 20 of 20.", "1/ε with doping or alloying, in rutile, perovskites and MgO, where Al in rutile has only a sign, in r²SCAN+rVV10, PBEsol and the LDA: 7 changes are off by 132%, 122% and 136% of their mean size (mark 50%); the sign is right in 8, 5 and 7 of 10 (mark 80%). That misses. Scored again afterwards, with each polar cell's own permittivity: 7 changes are off by 62%, 72% and 63% of their mean size; the sign is right in 8, 6 and 7 of 10.", "SrTiO₃'s permittivity between ±1 MV/cm at room temperature, from a fit that is probably extrapolated, and which of two directions in rutile a field lowers more, in r²SCAN+rVV10, PBEsol and the LDA: 1 value is off by 39%, 54% and 17%, or with signs 39%, 54% and 17% (mark 30%); the sign is right in 1, 1 and 1 of 1 (mark 100%). That misses.", "Undoped oxides' soft modes at room temperature, in r²SCAN+rVV10, PBEsol and the LDA: 11 values are off by a mean 17%, 27% and 15%, or with signs −14%, −27% and −9% (mark 15%). That misses.", "Undoped oxides' lattice constants at room temperature, in r²SCAN+rVV10, PBEsol and the LDA: 12 values are off by a mean 0.2%, 0.3% and 1.2%, or with signs −0.2%, −0.3% and −1.2% (mark 0.5%). That passes.", "Undoped oxides' optical permittivity, which for the first method is PBEsol's on its structure, in r²SCAN+rVV10, PBEsol and the LDA: 7 values are off by a mean 15%, 16% and 15%, or with signs 15%, 16% and 15% (mark 10%). That misses.", "Undoped oxides' gaps, mostly optical ones, in HSE06, the dielectric-dependent hybrid, r²SCAN+rVV10, PBEsol and the LDA: 18 values are off by a mean 8%, 6%, 29%, 42% and 40%, or with signs −2.6%, 3.0%, −29%, −42% and −40% (mark 10%); 11 changes are off by 38%, 20%, 38%, 48% and 43% of their mean size (mark 50%); the sign is right in 10, 11, 10, 9 and 10 of 11 (mark 80%). That passes.", "Undoped rutile TiO₂ is much too soft here. Its permittivity in r²SCAN+rVV10 is about 270 along a and 440 along c, against a measured 90 and 167 at room temperature, and 115 and 251 at 4 K (Samara and Peercy). So it probably turns polar too readily with strain or dopants. In PBEsol even the stress-free crystal distorts, by its vibration at (½, ½, ¼), which the real one doesn't.", "A ferroelectric cell's permittivity is that of one frozen domain. So a dopant or strain that makes it more polar can lower it here, and yet raise it at room temperature, by bringing the Curie point nearer. No such permittivity has a check against measurements.", "A finer k-mesh moved a soft mode's force constant by up to 0.1 eV/Å² in rutile, anatase and SrTiO₃, which is about 3% of a permittivity of 100, and 30% of one of 1,000. Equivalent axes can differ by as much. Four cases were repeated whole on finer meshes, which moved their gaps by under 1%.", "In the first 63 repeats in Quantum ESPRESSO, with other potentials, PBEsol's 1/ε differed by a median 3%. Soft crystals differed more: KTaO₃'s permittivity was about 330 here and 2,500 there, and BaO's 109 and 75.", "A doped cell is one arrangement, and not an average over them. So the arrangement, and the cell's shape, can decide the sign of a change, and of a trend with the share.", "The learned potential slightly favours polar forms. Of the first 135 cells that were searched again from another seed, two ended lower, by 1 and 4 meV per formula unit. "], "doubts": ["Some of these results are doubtful; see the notes after them."], "static_permittivity_along_a_b_c": {"r²SCAN+rVV10": [36.6, 42.0, 50.2], "PBEsol": [31.0, 34.7, 51.4], "LDA": [41.8, 49.0, 50.8]}, "mean_static_permittivity": {"r²SCAN+rVV10": 43.0, "PBEsol": 39.0, "LDA": 47.2}, "principal_static_permittivities": {"r²SCAN+rVV10": [36.2, 40.3, 52.4], "PBEsol": [24.4, 40.1, 52.5], "LDA": [36.9, 50.8, 53.8]}, "optical_permittivity_along_a_b_c": {"PBEsol on the r²SCAN+rVV10 structure": [5.39, 5.43, 6.5], "PBEsol": [5.24, 5.28, 6.39], "LDA": [5.55, 5.6, 6.65]}, "along c (the most polarisable axis in PBEsol)": {"static_permittivity's_numerical_range": {"r²SCAN+rVV10": [49.2, 51.4], "PBEsol": [50.0, 53.0], "LDA": [49.8, 52.0]}, "permittivity_between_fields_of_±1_MV_per_cm": {"r²SCAN+rVV10": 50.5, "PBEsol": 51.6, "LDA": 50.9}, "polarisation_gained_in_each_field_uC_per_cm2": {"r²SCAN+rVV10": [4.36, 4.41], "PBEsol": [4.4, 4.55], "LDA": [4.41, 4.44]}, "energy_stored_in_each_field_J_per_cm3": {"r²SCAN+rVV10": [2.17, 2.21], "PBEsol": [2.18, 2.29], "LDA": [2.2, 2.22]}}, "soft_mode_along_a_b_c_per_cm": {"r²SCAN+rVV10": [82, 82, 118], "PBEsol": [221, 82, 275], "LDA": [85, 85, 241]}, "its_share_of_the_ions'_permittivity": {"r²SCAN+rVV10": [0.12, 0.17, 0.08], "PBEsol": [0.1, 0.13, 0.09], "LDA": [0.19, 0.24, 0.09]}, "the_cell's_lowest_and_highest_optical_vibration_per_cm": {"PBEsol": [82, 1086]}, "gap_eV": {"r²SCAN+rVV10": 2.66, "PBEsol": 2.32, "LDA": 2.23, "HSE06": 3.87, "dielectric-dependent hybrid": 3.89}, "dielectric-dependent_hybrid's_share_of_exact_exchange": 0.173, "space_group": {"r²SCAN+rVV10": "P1, with a polar distortion", "PBEsol": "P1, with a polar distortion", "LDA": "P1, with a polar distortion"}, "a_b_c_A": {"r²SCAN+rVV10": [4.661, 4.696, 2.934], "PBEsol": [4.704, 4.736, 2.924], "LDA": [4.604, 4.642, 2.908]}, "angles_deg": {"r²SCAN+rVV10": [91.8, 90.6, 93.8], "PBEsol": [91.8, 90.7, 94.7], "LDA": [91.8, 90.5, 93.1]}, "volume_per_formula_unit_A3": {"r²SCAN+rVV10": 32.02, "PBEsol": 32.44, "LDA": 31.01}, "mean_polar_shift_of_Ti_along_a_b_c_A": {"r²SCAN+rVV10": [-0.018, 0.059, -0.047], "PBEsol": [-0.028, 0.072, -0.044], "LDA": [-0.007, 0.046, -0.046]}, "polarisation_of_the_ions'_shifts_by_formal_charges_uC_per_cm2": {"r²SCAN+rVV10": 39.0, "PBEsol": 40.9, "LDA": 37.3}, "what_explains_them_in_r²SCAN+rVV10": {"by_element": {"Ti": {"mean_bond_A": 1.926, "shortest_bond_A": 1.769, "coordination": 5.3, "largest_shift_A": 0.29, "mean_PBEsol_born_charge_along_a_b_c_e": [5.24, 5.28, 6.67]}, "Li": {"mean_bond_A": 2.073, "shortest_bond_A": 1.978, "coordination": 4.7, "largest_shift_A": 0.29, "mean_PBEsol_born_charge_along_a_b_c_e": [1.22, 1.32, 1.35]}, "P": {"mean_bond_A": 1.544, "shortest_bond_A": 1.518, "coordination": 4.0, "largest_shift_A": 0.81, "mean_PBEsol_born_charge_along_a_b_c_e": [4.14, 4.23, 4.93]}, "O": {"largest_shift_A": 0.98, "mean_PBEsol_born_charge_along_a_b_c_e": [-2.39, -2.42, -3.01]}}, "framework's_bonds": {"ideal": 96, "lost": 8, "new": 0}, "valence_edge": {"over_the_mean_potential_at_the_oxygen_cores_eV": 122.69, "elements'_shares": {"O": 0.97}}, "conduction_edge": {"over_the_mean_potential_at_the_oxygen_cores_eV": 125.35, "elements'_shares": {"Ti": 0.93, "O": 0.06}}}, "changes": {"from": "rutile TiO₂, stress-free", "1000 over the mean static permittivity": {"r²SCAN+rVV10": 20.2, "PBEsol": 23.5, "LDA": 17.1, "methods_agree_on_the_sign": "yes"}, "the permittivity between fields of ±1 MV/cm along the most polarisable axis": {"r²SCAN+rVV10": -253.5, "PBEsol": -363.4, "LDA": -221.1, "methods_agree_on_the_sign": "yes"}, "the gap, in eV": {"r²SCAN+rVV10": 0.45, "PBEsol": 0.45, "LDA": 0.39, "HSE06": 0.47, "dielectric-dependent hybrid": 0.89, "methods_agree_on_the_sign": "yes"}}, "r²SCAN+rVV10_structure": {"cell_A": [[4.475, 4.444, 5.771], [4.532, 4.633, -5.963], [-4.784, 4.943, -5.909]], "fractional_positions": {"Ti": "0.1402 0.3458 0.0313; 0.9878 0.0100 0.9766; 0.3606 0.1466 0.9587; 0.9774 0.5340 0.4612; 0.5996 0.3643 0.5108; 0.5071 0.9856 0.5008; 0.8839 0.1457 0.5032; 0.2474 0.7531 0.9999; 0.6307 0.8648 0.0109; 0.4978 0.5073 0.0214; 0.8969 0.6186 0.0221; 0.7615 0.2425 0.0236", "Li": "0.1165 0.9068 0.4589", "P": "0.3936 0.6168 0.5891; 0.2843 0.1942 0.5690; 0.8075 0.7842 0.5604", "O": "0.1118 0.1505 0.4744; 0.2393 0.2629 0.6845; 0.4533 0.0128 0.7005; 0.0025 0.5123 0.2833; 0.1165 0.5767 0.0168; 0.2951 0.1573 0.2849; 0.1245 0.1864 0.9429; 0.3516 0.3422 0.9993; 0.5939 0.1040 0.9925; 0.0265 0.9887 0.7791; 0.2944 0.7096 0.8352; 0.1942 0.6209 0.5241; 0.3830 0.8095 0.5432; 0.5228 0.4769 0.8128; 0.1843 0.8067 0.1483; 0.3512 0.3319 0.4586; 0.4857 0.5722 0.4955; 0.7425 0.2440 0.7736; 0.4754 0.5322 0.2051; 0.6527 0.1483 0.4973; 0.8391 0.3624 0.4963; 0.7329 0.2722 0.2017; 0.9640 0.0465 0.1600; 0.7667 0.7772 0.7151; 0.9149 0.5901 0.6376; 0.6005 0.8956 0.3820; 0.4015 0.9093 0.0086; 0.7871 0.7415 0.2747; 0.6537 0.6535 0.9973; 0.8262 0.8693 0.9640; 0.9037 0.4066 0.0008; 0.9156 0.9095 0.5124"}}, "notes_on_the_results": {"doubts": ["In r²SCAN+rVV10, PBEsol and the LDA the cell is polar, so its permittivity may be a frozen ferroelectric's, and far from that at room temperature."]}, "run_times": ["a search with the learned potential PET-MAD, 3 runs (48 atoms): 366 to 529 s each on 16 vCPUs (AMD EPYC).", "a search with the learned potential PET-MAD, 3 runs (48 atoms): 610 to 688 s each on 32 vCPUs (AMD EPYC).", "PBEsol relaxation in VASP, 16 runs (48 atoms): 103 to 1,293 s each on 32 vCPUs (AMD EPYC, Intel Xeon).", "PBEsol forces on displaced atoms in VASP, 35 runs (48 atoms): 874 to 3,437 s each on 32 vCPUs (AMD EPYC, Intel Xeon).", "r²SCAN+rVV10 relaxation in VASP, 5 runs (48 atoms): 681 to 1,749 s each on 32 vCPUs (AMD EPYC).", "PBEsol permittivity and Born charges by perturbation theory in VASP, 3 runs (48 atoms): 2,128 to 3,228 s each on 32 vCPUs (AMD EPYC, Intel Xeon).", "r²SCAN+rVV10 forces on displaced atoms in VASP, 27 runs (48 atoms): 698 to 2,219 s each on 32 vCPUs (AMD EPYC, Intel Xeon).", "r²SCAN+rVV10 relaxation under constant forces in VASP, 2 runs (48 atoms): 1,927 to 2,889 s each on 32 vCPUs (Intel Xeon).", "r²SCAN+rVV10 levels on a fine mesh in VASP (48 atoms): 1,942 s on 32 vCPUs (Intel Xeon).", "PBEsol relaxation under constant forces in VASP, 2 runs (48 atoms): 607 to 924 s each on 32 vCPUs (AMD EPYC).", "PBEsol levels on a fine mesh in VASP, 4 runs (48 atoms): 499 to 823 s each on 32 vCPUs (AMD EPYC, Intel Xeon).", "LDA relaxation in VASP, 4 runs (48 atoms): 359 to 1,254 s each on 32 vCPUs (AMD EPYC).", "LDA forces on displaced atoms in VASP, 20 runs (48 atoms): 166 to 1,574 s each on 32 vCPUs (AMD EPYC, Intel Xeon).", "LDA permittivity and Born charges by perturbation theory in VASP (48 atoms): 2,977 s on 32 vCPUs (AMD EPYC).", "LDA relaxation under constant forces in VASP, 2 runs (48 atoms): 445 to 470 s each on 32 vCPUs (AMD EPYC, Intel Xeon).", "LDA levels on a fine mesh in VASP (48 atoms): 535 s on 32 vCPUs (AMD EPYC).", "HSE06 single point in VASP, 3 runs (48 atoms): 935 to 1,963 s each on 32 vCPUs (AMD EPYC, Intel Xeon).", "dielectric-dependent hybrid single point in VASP (48 atoms): 1,806 s on 32 vCPUs (AMD EPYC)."]}